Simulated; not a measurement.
{"formula": "CdBeS2", "space_group": "I-42d", "property": "point defect", "of": {"defect": "S vacancy"}, "method": {"name": "r²SCAN supercell at one k-point, searched from several starting structures in PBEsol, corrected for its size, and set against HSE06's band edges", "program": "VASP 6.6.1, with our DFT code for the band edges and the permittivity, and pydefect 0.10.1 for the correction", "known_error": "Seven anion vacancies' levels were 0.6 eV from measured ones on average; formation energies were 0.5 eV off for Schottky and Frenkel pairs, nearly all in halides, and a like calculation of neutral oxygen vacancies was 0.8 eV off."}, "notes": ["Charges from +2 to −2 were calculated, in a supercell of 48 atoms whose images lie 10.0 Å apart. There, at one mean-value k-point, away from Γ, VASP relaxed 14 defect structures with PBEsol, and then, with r²SCAN, the best at each charge that the defect held. A relaxation stops, often at its first step in the second functional, once it is predicted to gain under 4 meV more in the first or 8 meV in the second, and that gain is counted. One that runs out of steps may have up to 50 meV left. The size correction (after Kumagai and Oba) uses a static permittivity of 8.9 to 9.0 by axis.", "The remaining notes are on the crystal's structure and ground state.", "The gap in r²SCAN is typically 20 to 30% too narrow, by our tests."], "caution": "Some of these results are doubtful; see the notes after them.", "values": {"host_band_gap_eV": 3.52, "stable_charges": [2, 0], "transition_levels": [{"charges": "+2/0", "above_valence_band_eV": 1.44, "below_conduction_band_eV": 2.08}], "formation_energy_with_fermi_level_at_valence_band_top_eV": {"+2": -1.37, "+1": 0.22, "0": 1.51, "-1": 5.22, "-2": 8.83}, "formation_energy_with_fermi_level_in_mid_gap_eV": 1.51, "growth_for_these_energies": {"favours_the_defect": "most", "chemical_potentials_from_elements_at_0_K_eV": {"S": -1.62}, "in_equilibrium_with": ["the phases into which the crystal would decompose, in its place", "elemental Cd", "solid CdS from the Materials Project"]}, "opposite_growth": {"chemical_potentials_from_elements_at_0_K_eV": {"S": 0.0}, "in_equilibrium_with": ["the phases into which the crystal would decompose, in its place", "elemental S"], "adds_to_formation_energy_eV": 1.62}, "capture_of_a_carrier": {"charge_before": 2, "captures": "electron", "zero_phonon_line_eV": 1.94, "relaxation_energy_eV": 1.15, "mean_phonon_energy_meV": 17, "huang_rhys_factor": 68.7, "classical_barrier_to_nonradiative_capture_eV": 0.13, "emission_peak_if_radiative_eV": 0.79, "emission_width_at_300_K_eV": 0.58}}, "structure": {"cell": {"a": 5.47, "c": 10.183}, "sites": [["Cd", "4a", 0, 0, 0], ["Be", "4b", 0, 0, 0.5], ["S", "8d", 0.3137, 0.25, 0.125]], "relaxed_in": "r²SCAN", "starting_structure": "a calculated one from the Alexandria database"}, "ground_state": {"method": "r²SCAN", "program": "our DFT code", "energy_above_hull_meV_per_atom": 36, "magnetic_order": "none"}, "notes_on_the_results": {"notes": ["Aligned by the mean electrostatic potential, HSE06's valence-band top lies 0.42 eV below r²SCAN's, and its conduction-band bottom 0.13 eV above r²SCAN's, whose gap is 2.98 eV with the supercell's settings. Unless it is said below, a deep level stays put while those edges move, so its depth changes by that edge's shift.", "The level (+2/0) takes more than one electron at once (negative U), and there the charge +1 lies 0.15 eV higher. No negative state was found to be stable in the gap (though the crossing (0/−1) lies only 0.19 eV inside the conduction band).", "At a charge of +2, its 2 nearest Be (at first 2.13 Å away) move about 0.55 Å outwards, and its 2 nearest Cd (at first 2.54 Å away) move about 0.5 Å outwards. At a charge of 0, its 2 nearest Be (at first 2.13 Å away) move about 0.4 Å outwards, and its 2 nearest Cd (at first 2.54 Å away) move about 0.6 Å inwards.", "At a charge of −2 it or the atoms near it can rearrange, but the best such structure that was found misses being stable by 0.27 eV where it comes nearest: one Cd atom nearby moves 1.1 Å towards the site, and then has 1 Be at 2.52 Å, 2 S at 2.74 to 2.86 Å and 2 Cd at 2.80 to 3.32 Å, while one other Cd atom moves 1.1 Å towards the site.", "These energies put the crystal 36 meV per atom above its competing phases of other formulas, so it is taken as level with them, which narrows the chemical potentials' range or fixes them.", "At a charge of +2 the defect can capture an electron from the conduction-band bottom, which frees 1.94 eV. The atoms then move, by 11.7 amu^½ Å in mass-weighted distance, and give 1.15 eV to phonons, so the emission peaks at 0.79 eV. Of that relaxation, 0.11 eV is the correction for the cell's size, mostly for the ions' polarisation beyond it. The motion and its forces are only those within the cell. By the forces that set off that motion, the phonons' mean energy is 17 meV, and so the Huang–Rhys factor is 69. That makes the band 0.33 eV wide at half its height in the cold, and 0.58 eV at 300 K. The two states' parabolas cross 0.13 eV up, which is the classical barrier to capture without light. Any error in HSE06's gap passes into these energies. This capture is at the level (+2/+1), 1.59 eV above the valence-band top and 1.94 eV below the conduction-band bottom. That isn't among the levels above, since the state at a charge of +1 misses being stable by 0.15 eV where it comes nearest. In that state, with one unpaired electron and 69% of the atoms' spin on two Cd and two S, its 2 nearest Be (at first 2.13 Å away) move about 0.55 Å outwards, and its 2 nearest Cd (at first 2.54 Å away) move about 0.25 Å inwards. Stiff modes rule the phonons' mean energy, so the Huang–Rhys factor is a lower bound. In our tests in GaN, this method's emission peaks were 0.15 to 0.9 eV too low.", "With the Fermi level less than 0.69 eV above the valence-band top its energy is below zero, so it would form until it had pushed the Fermi level back.", "Only the nearest neighbours are listed, so longer bonds may be left out. HSE06 often makes so wide a gap too narrow, by a few tenths of an eV or, in the widest, by over 2 eV, so levels may lie further from one edge or both than is given, and one just inside the true gap may be missed. The edges' error also passes into the formation energies of charged states, and of those with a shallow or localised carrier."]}, "run_times": {"this_property": ["Our DFT code, r²SCAN single point (8 atoms, 75 k-points): 7 s on 4 vCPUs (Intel Xeon).", "Our DFT code, HSE06 single point (8 atoms, 75 k-points): 28 s on 16 vCPUs (Intel Xeon).", "Our DFT code, r²SCAN single point with band energies (8 atoms, 147 k-points, bands at 4 k-points): 8 s on 4 vCPUs (Intel Xeon).", "Our DFT code, r²SCAN DFPT Γ-point phonons, permittivity and Born charges with their ground state (8 atoms, 5×5×5 k-mesh, further k-points of its own for the field's response): 19 s on 16 vCPUs (AMD EPYC).", "pydefect, finite-size charge corrections, 16 runs: 2 to 3 s each on 4 vCPUs, summing to 36 s.", "Its runs, timed or not, include those on the perfect crystal, and any on an element, but not those behind its hull of competing phases."]}}